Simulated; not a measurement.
{"formula": "YGaPo2", "space_group": "R-3m", "property": "relaxed structure and formation energy", "method": {"name": "r²SCAN+rVV10", "program": "our DFT code", "known_error": "On compounds with a large volume per atom in our tests, it missed measured formation enthalpies by 0.06 eV per atom and volumes by 1.7% on average."}, "notes": ["The values with spin–orbit coupling rest on a further run, with no atom moved. All the others leave it out. In our tests on six compounds, our DFT code and VASP differed by 0.01 eV per atom on average in the coupling's effect on the formation energy. The states at the Fermi level that it has with the coupling are averaged over about 0.1 eV.", "The hull is built from a list of measured and predicted phases of these elements, in the same method. Most of those were relaxed by a learned potential and then loosely by DFT, which in a few left the potential's cell as it was.", "In our tests the cohesive energies of 22 transition metals missed by 0.4 eV per atom on average, and a compound carries its elements' errors in proportion.", "Without spin–orbit coupling, which lowers free atoms of Tl, Pb, Bi and Po, the cohesive energy is too high.", "The density takes Po's mass number as 209.", "Our list of phases has no other structure of this formula, so none was compared.", "Nearly all the compounds of Po from which the hull is built are copies of like elements' compounds, so a missing competing phase is likelier than usual.", "Polonium has no stable isotope, so this crystal is radioactive.", "Without spin–orbit coupling, the gap in r²SCAN+rVV10 of a compound of Pb, Bi or Po can be far wider than the real one, as it is in PbTe and Bi₂Te₃.", "With spin–orbit coupling a gap in r²SCAN+rVV10 is usually too narrow, so it needn't be nearer the real one than the gap without."], "caution": "Some of these results are doubtful; see the notes after them.", "values": {"formation_energy_eV_per_atom": -0.815, "energy_above_hull_meV_per_atom": 94, "cohesive_energy_eV_per_atom": 3.88, "band_gap_eV": 0.13, "gap_is_direct": false, "least_direct_gap_eV": 0.89, "density_g_per_cm3": 7.31, "volume_Å3_per_atom": 32.76, "magnetic_order": "none", "formation_energy_with_spin_orbit_eV_per_atom": -0.71, "band_gap_with_spin_orbit_eV": 0.0, "states_at_fermi_level_with_spin_orbit_per_eV_per_atom": 0.02, "dimensions_of_bonding": 3, "is_polar": false, "nearest_neighbours_Å": {"Y–Po": 3.17, "Ga–Po": 3.23}, "neighbours": {"Ga": "6 Po at 3.23 Å [octahedron, angles 87 to 93°]", "Y": "6 Po at 3.17 Å [octahedron]", "Po": "3 Y at 3.17 Å and 3 Ga at 3.23 Å"}, "lowest_mixture_of_other_formulas": [{"formula": "Y2Po3", "space_group": "Fddd", "share_of_atoms": 0.625, "formation_energy_eV_per_atom": -1.355, "structure_is_by_analogy": true}, {"formula": "GaPo", "space_group": "C2/m", "share_of_atoms": 0.25, "formation_energy_eV_per_atom": -0.25, "structure_is_by_analogy": true}, {"formula": "Ga", "share_of_atoms": 0.125}], "energy_above_that_mixture_meV_per_atom": 94}, "structure": {"cell": {"a": 4.439, "c": 23.029}, "sites": [["Ga", "3a", 0, 0, 0], ["Y", "3b", 0, 0, 0.5], ["Po", "6c", 0, 0, 0.2478]], "relaxed_in": "r²SCAN+rVV10", "before_relaxation": {"source": "a guess, made by putting other elements into a known structure and scaling its cell", "space_group": "R-3m", "cell": {"a": 4.583, "c": 25.081}, "sites": [["Ga", "3a", 0, 0, 0], ["Y", "3b", 0, 0, 0.5], ["Po", "6c", 0, 0, 0.2378]]}}, "notes_on_the_results": {"notes": ["DFT reaches this structure both by itself and after a learned potential has taken the relaxation's first steps. No distortion of lower symmetry was looked for, except any that an order of spins or orbitals brings, so the crystal may be unstable against one.", "With a gap as narrow as this crystal's, r²SCAN+rVV10 can put the wrong valley lowest, as it does in Ge.", "The crystal's strongest bonds, judged by their lengths, formed layers before its relaxation, and now form a three-dimensional network. A bond that joins them, Ga–Po, has shortened from 3.57 to 3.23 Å.", "The formation energy is relative to hcp Y (ferromagnetic in r²SCAN+rVV10, unlike the real metal; the moments lower that metal by about 40 meV per Y atom), α-Ga and simple cubic Po.", "No moments survive from a start with parallel spins.", "The band gap is indirect, from the zone-boundary point k = (0, 0, 1.5) to the zone-boundary point k = (0, 0.5, 1). The least direct gap lies at the zone-boundary point k = (0, 0, 1.5). Here k is in the reciprocal axes of the conventional cell.", "With spin–orbit coupling it has no gap, as the valence and conduction bands overlap by at least 0.23 eV."]}, "run_times": {"relaxation_and_ground_state": ["The learned potential PET-MAD, first guess at the structure, which DFT may not use (4 atoms): 11 s on 4 vCPUs (AMD EPYC).", "Our DFT code, r²SCAN+rVV10 single point, 6 runs (4 atoms): from 6 s (108 k-points, light settings) to 27 s (64 k-points, spin-polarised) on 4 vCPUs, summing to 87 s.", "Our DFT code, r²SCAN+rVV10 relaxation, 4 runs (4 atoms): from 30 s (49 k-points, 4 steps) to 3.9 min (196 k-points, 17 steps) on 4 vCPUs (Intel Xeon), summing to 6.9 min.", "Our DFT code, r²SCAN+rVV10 single point with band energies, 2 runs (4 atoms, 196 k-points): 14 s (bands at 8 k-points) and 21 s (bands at 99 k-points) on 4 vCPUs (Intel Xeon).", "Our DFT code, r²SCAN+rVV10+SOC single point with band energies (4 atoms, 108 k-points, bands at 9 k-points): 52 s on 4 vCPUs (Intel Xeon).", "Our DFT code, r²SCAN+rVV10+SOC single point with density of states (4 atoms, 1,323 k-points): 72 s on 16 vCPUs (Intel Xeon).", "Together these used 59 vCPU-minutes."]}}